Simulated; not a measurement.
{"title": "A matched pair for the selective deposition of ZnO: ZnEt₂, with SiMe₃(NMe₂) as the inhibitor, on Mo(110) and on SiO₂", "precursor": "ZnEt₂ [diethylzinc]", "inhibitor": "SiMe₃(NMe₂) [(dimethylamino)trimethylsilane]", "co-reactant": "H₂O [water]", "series": ["Selective deposition: each precursor, after SiMe₃(NMe₂) [(dimethylamino)trimethylsilane], on two surfaces. The first is bare Mo(110), and the second is amorphous SiO₂ with 4.1 OH per nm²"], "method": "Plane-wave PAW DFT, on periodic slabs. Learned potentials quenched any glass and proposed the poses and paths, and r²SCAN+rVV10 refined the lowest, so it gives the structures, bond lengths and charges. The other functionals' energies are single points on those structures, with hybrids only where the slab has a gap. A lower pose or path may exist, and only a few sorts of first reaction were searched. On a layer those were up to three sorts at what is left of the surface, and one attack on the inhibitor.", "known_errors": "Such calculations failed our test of whether they predict a measured selectivity. A kinetic rule, which we fixed beforehand, turned their energies into a call of growth on one surface, on the other, or with no selectivity. It was right for 22 of 50 published cases (44%), where always saying “no selectivity” is right for 25. Of the 25 selective cases it got 6 and had 3 backwards, and it called 9 of the other 25 selective. Where all the functionals agreed it was right for 19 of 38. On 24 further cases it got 11, as does that same guess. This tests the slabs, the energies and that rule together, and says nothing of any one energy's accuracy. The simpler comparisons of rates that are given here weren't tested themselves, and neither they nor the methods' agreement should be read as a forecast of whether or where a film grows. Each surface is one small, ideal patch, which is taken to stay as it is. A rate is that of the most reactive site that was found, however scarce, so a face with few such sites can seem as reactive as one with many. Steps, grain boundaries, dirt, later reactions, the precursor's decomposition in the gas and the growth of nuclei are left out, so a ratio of first steps' rates isn't a film's selectivity. This method's transition states missed our check against measurements: r²SCAN+rVV10 put 18 of 19, mostly of small molecules on silicon and metals, lower against the gas than experiments do, and was off by 0.38 eV on average (76% of their mean size, or 3.7 decades in a rate at 250 °C), and rev-vdW-DF2 by 0.30 eV (59%). A second check judged r²SCAN+rVV10's mean errors by pass marks that we fixed beforehand. Its measurements are mostly of small molecules, and its desorptions mostly of weakly bound ones, near 200 K. The 55 free-energy barriers to desorption from metals were 22% off, mostly too high, which passes, but is no better than guessing one value for all (rev-vdW-DF2 was 30% off, mostly too low, and misses). Without Au and Ag r²SCAN+rVV10's error is 32%, which would miss. The 31 on bare oxides and graphite were 18% off, which passes (rev-vdW-DF2 was 29% off, and misses). The 20 prefactors of desorption were 1.5 decades off, mostly too high, which only just passes, but is no better than guessing one value for all. The 16 free-energy barriers to a first reaction on metals were 26% off, mostly too low, which misses (rev-vdW-DF2 was 26% off, mostly too low, and misses). The 14 free-energy barriers to a layer's decomposition on metals were 51% off, mostly too high, which misses, and is no better than guessing one value for all (rev-vdW-DF2 was 50% off, and misses). The worst was four times too high, in a perfect layer that left its fragments no free site, and 3 more layers gave no value. The 10 chances that a precursor reacts at a collision were 4.2 decades off, too high in 8, which misses, and is no better than guessing one value for all (rev-vdW-DF2 was 4.0 decades off, too high in 8, and misses). About half of those references are our estimates from the dose that saturates a face, whereas the calculation is for its best site. The 12 chances that H₂ or CH₄ reacts at a collision with a metal were 1.6 decades off, too high in 12, which passes (rev-vdW-DF2 was 1.0 decades off, too high in 10, and passes). The 43 full layers' densities were 27% off, which misses. On metals the outcome was right for 42 of 43 molecules that react on heating, and 18 of 27 that leave whole, which misses. Another 5 of its slowest cases hadn't ended. No rate was checked for a precursor of Mo, Ru or Hf, on a native oxide, or for any precursor on a layer. The SiO₂ slab isn't in its lowest form. The values here count from the slab as it was prepared, unless they say otherwise.", "definitions": "Energies are electronic ones, in eV, with no zero-point term. A binding energy, a top and a reaction energy count from the surface and the molecule apart, and are negative where they lie lower. A reaction's top is its highest saddle, or what stands in for one, and its products may lie higher still. Its barrier is that top above the whole molecule's bound state, as it's given. No barrier was searched between that state and the gas or a path's start, so the desorption barrier is taken as the binding's size. A reaction's values are those of the site where its path was followed, and its product may lie lower at another. A table of the fastest reaction's rates takes each method's own fastest at each temperature. But on a layer each reaction's way in from the gas was followed too, and gives the top where it's the harder step. A layer's loss counts from the intact layer, with any co-reactant apart. It's that of one of the better-held molecules, so a weaker one may go sooner, and the last ones later. A method that has no value for it is given r²SCAN+rVV10's in the fates. Those and the uptakes are a freshly dosed layer's, before any co-reactant. A star marks what is bound to the surface, and ·H a molecule or ligand that has taken up a hydrogen.", "rates": {"about": "Rates are by transition-state theory, from each named method's energies on r²SCAN+rVV10's structures, with a value for each temperature. The spread is the range of the methods' logarithms. rev-vdW-DF2 and optB88-vdW are close kin, so their agreement shows little. Gases are ideal, with their translation, rigid rotation, symmetry number and spin. Calculated vibrations are r²SCAN+rVV10's harmonic ones, of the whole molecule and of the surface's light atoms that it engages. A small imaginary one counts as real, and any under 50 cm⁻¹ is raised to that. Estimated vibrations come from a rule of ours, which turns a gas's rigid motions into soft vibrations and is fitted to calculated ones, so their prefactors are only typical ones. On 919 calculated states, most of them outside that fit, it misses the free energy's thermal part by 12% on average (about 13-fold in a rate at 280 °C), and by far more with bulky ligands, so it's shifted to match a like calculated state where there is one. For a bulky precursor that is bonded or reacting on an insulator's layer, that shift instead comes from fits of ours to how tightly its structure is held, made on about 4,000 calculated states. With each face left out in turn, they miss those states' thermal part by 5% on average (about threefold in a rate at 250 °C). They're less sure in the most crowded states, and at a top that is no saddle. On a conductor's layer the same fits are used, and are less sure, since they were made on insulators. They're corrected there by half of their mean miss on the clean face, for that precursor or else for others. Every site is taken to cover 0.2 nm², to match the calculated one, to ignore its neighbours and to trap each molecule that strikes it while it's empty. Desorption follows from that by detailed balance. “At once” marks a constant over kT/h, about 10¹³ s⁻¹, where this theory fails and no spread is given. A reaction's rate is how fast an unreacted site is converted for good, if that were its only reaction. A product can fall back until its by-product leaves, or until a further step uses it up, which is assumed to take a second. Only the time that a site spends unreacted is counted, so a rate can exceed that step's. A reaction with no barrier, whose product lies below the bound molecule, is taken straight from the gas, with no wait as that molecule, so its rate is an upper limit. A layer's group that leaves as a molecule counts as lost only once it's in the gas. An H atom that splits off an arriving molecule on a metal is assumed not to return. The rate includes the wait for a molecule, so it can't exceed the collisions, and methods that all reach that limit may still differ on the barrier. Tunnelling, other conformers and a weakly bound molecule's free gliding are left out, so the spread isn't the whole error. These are single steps on an ideal face, and not rates of growth.", "celsius": [150, 250, 350], "pressures_Pa": {"precursor": 10, "inhibitor": 100, "co-reactant": 100}}, "surfaces": {"Mo(110)": {"is": "bare Mo(110)", "work_function_eV": {"r²SCAN+rVV10": 4.74}}, "SiO₂": {"is": "amorphous SiO₂ with 4.1 OH per nm²", "note": "This is one patch of 1.5 nm² of one glass, whose sites differ from each other and from other patches'. It has strained small rings, and hollows about 5 Å deep.", "slab's_band_edges_from_the_vacuum_eV": {"r²SCAN+rVV10": {"highest_filled": -8.15, "lowest_empty": -1.93}, "HSE06-D3(BJ)": {"highest_filled": -9.09, "lowest_empty": -1.75}}}}, "precursor_on_the_clean_surfaces": {"Mo(110)": {"cell": "1.12 nm², 64 atoms before the gas, 3×3 k-points and 510 eV", "whole_molecule": {"held_by": "4 bonds between its Zn and the face's Mo and 1 bond between its C and the face's Mo", "shortest_distances_Å": {"its Zn to the face's Mo": 2.58, "its C to the face's Mo": 2.37}, "its_most_stretched_bond": "Zn–C, by 15%", "bader_charge_of_the_bound_molecule_e": -0.44, "binding_energy_eV": {"r²SCAN+rVV10": -2.04, "rev-vdW-DF2": -1.68, "optB88-vdW": -1.68, "spread": "0.36 eV (18%)"}, "vibrations": "calculated", "desorption": {"log10_prefactor_per_second_at_250_C": 17.2, "log10_rate_constant_per_second": {"r²SCAN+rVV10": [-6.7, -2.1, 1.0], "rev-vdW-DF2": [-2.4, 1.4, 3.9], "optB88-vdW": [-2.4, 1.4, 3.9], "spread": [4.3, 3.5, 2.9]}}}, "fastest_reaction_by_r²SCAN+rVV10_at_250_C": {"equation": "ZnEt₂ → C₄H₉Zn* + H*, by C–H scission", "doubts": ["Some of these results are doubtful; see the notes after them."], "sort": "scission of one of its C–H bonds", "lengths_at_its_top_Å": {"C–H, parting": 1.66}, "bader_charge_of_the_gas's_atoms_at_its_end_e": -1.33, "barrier_eV": {"r²SCAN+rVV10": 0.32, "rev-vdW-DF2": 0.26, "optB88-vdW": 0.28, "spread": "0.06 eV (19%)"}, "top_eV": {"r²SCAN+rVV10": -1.72, "rev-vdW-DF2": -1.42, "optB88-vdW": -1.4, "spread": "0.32 eV (19%)"}, "vibrations": "calculated and estimated", "log10_prefactor_per_second_at_250_C": 13.3, "notes_on_the_results": {"doubts": ["In its product's settled form a further bond (Zn–C) is 37% longer than in the gas, and so has all but parted.", "Its reaction energy is that of a lower form of the product, to which no way was calculated."]}}, "log10_rate_of_the_fastest_reaction_per_site_per_second": {"r²SCAN+rVV10": [4.4, 4.3, 4.3], "rev-vdW-DF2": [4.4, 4.3, 4.3], "optB88-vdW": [4.4, 4.3, 4.3], "spread": [0.0, 0.0, 0.0]}, "other_reactions": [{"equation": "ZnEt₂ → ZnEt* + Et*", "doubts": ["Some of these results are doubtful; see the notes after them."], "notes_on_the_results": {"doubts": ["Its saddle is very loose, or another motion's."]}}, {"equation": "ZnEt₂ → ZnC₂H₅* + C₂H₅*", "no_result": "DFT followed it, but its top, its product or its rate was unsound, so its values are left out. As calculated it wasn't clearly faster than those that are given, though it might be."}]}, "SiO₂": "It isn't given here."}, "inhibitor_on_the_clean_surfaces": {"Mo(110)": {"cell": "1.12 nm², 64 atoms before the gas, 3×3 k-points and 510 eV", "whole_molecule": {"held_by": "1 bond between its N and the face's Mo", "shortest_distances_Å": {"its N to the face's Mo": 2.45}, "its_most_stretched_bond": "Si–N, by 5%", "bader_charge_of_the_bound_molecule_e": -0.12, "binding_energy_eV": {"r²SCAN+rVV10": -1.33, "rev-vdW-DF2": -1.1, "optB88-vdW": -1.15, "spread": "0.23 eV (17%)"}, "vibrations": "calculated", "desorption": {"log10_prefactor_per_second_at_250_C": 18.6, "log10_rate_constant_per_second": {"r²SCAN+rVV10": [3.2, 6.1, 8.1], "rev-vdW-DF2": [5.9, 8.4, 10.0], "optB88-vdW": [5.3, 7.9, 9.6], "spread": [2.7, 2.3, 1.9]}}}, "fastest_reaction_by_r²SCAN+rVV10_at_250_C": {"equation": "SiMe₃(NMe₂) → C₅H₁₄NSi* + H*, by C–H scission", "doubts": ["Some of these results are doubtful; see the notes after them."], "sort": "scission of one of its C–H bonds", "lengths_at_its_top_Å": {"C–H, parting": 1.43}, "bader_charge_of_the_gas's_atoms_at_its_end_e": -1.11, "barrier_eV": {"r²SCAN+rVV10": 0.41, "rev-vdW-DF2": 0.4, "optB88-vdW": 0.48, "spread": "0.08 eV (20%)"}, "top_eV": {"r²SCAN+rVV10": -0.92, "rev-vdW-DF2": -0.7, "optB88-vdW": -0.67, "spread": "0.25 eV (27%)"}, "vibrations": "calculated", "log10_prefactor_per_second_at_250_C": 12.0, "notes_on_the_results": {"doubts": ["Its reaction energy is that of a lower form of the product, to which no way was calculated."]}}, "log10_rate_of_the_fastest_reaction_per_site_per_second": {"r²SCAN+rVV10": [5.4, 5.3, 5.3], "rev-vdW-DF2": [5.4, 5.3, 4.8], "optB88-vdW": [5.4, 5.2, 4.6], "spread": [0.0, 0.1, 0.7]}, "other_reactions": [{"equation": "SiMe₃(NMe₂) → SiC₄H₁₂N* + CH₃*", "doubts": ["Some of these results are doubtful; see the notes after them."], "notes_on_the_results": {"doubts": ["Its reaction energy is that of a lower form of the product, to which no way was calculated."]}}, {"equation": "SiMe₃(NMe₂) → SiMe₃* + NMe₂*", "doubts": ["Some of these results are doubtful; see the notes after them."], "notes_on_the_results": {"doubts": ["No path was found.", "On its path the molecule comes near its periodic image, so the values include that contact."]}}]}, "SiO₂": {"cell": "1.45 nm², 101 atoms before the gas, 1×1 k-points and 540 eV", "whole_molecule": {"held_by": "1 hydrogen bond between its N and the face's H", "shortest_distances_Å": {"its N to the face's H": 1.61}, "its_most_stretched_bond": "Si–N, by 3%", "bader_charge_of_the_bound_molecule_e": 0.12, "binding_energy_eV": {"r²SCAN+rVV10": -1.08, "rev-vdW-DF2": -1.06, "optB88-vdW": -1.3, "HSE06-D3(BJ)": -1.18, "ωB97M-V": -1.06, "spread": "0.24 eV (22%)"}, "vibrations": "calculated", "desorption": {"log10_prefactor_per_second_at_250_C": 18.4, "log10_rate_constant_per_second": {"r²SCAN+rVV10": [6.5, 8.8, 10.3], "rev-vdW-DF2": [6.8, 9.0, 10.5], "optB88-vdW": [4.0, 6.7, 8.6], "HSE06-D3(BJ)": [5.4, 7.9, 9.6], "ωB97M-V": [6.9, 9.1, 10.6], "spread": [2.9, 2.4, 2.0]}}}, "fastest_reaction_by_r²SCAN+rVV10_at_250_C": {"equation": "O–H* + SiMe₃(NMe₂) → O–SiMe₃* + HNMe₂", "doubts": ["Some of these results are doubtful; see the notes after them."], "sort": "exchange of its NMe₂ with the face's O–H", "lengths_at_its_top_Å": {"O–H, parting": 2.16, "H–N, forming": 1.02, "Si–O, forming": 1.93}, "barrier_eV": {"r²SCAN+rVV10": 0.45, "rev-vdW-DF2": 0.48, "optB88-vdW": 0.43, "HSE06-D3(BJ)": 0.54, "ωB97M-V": 0.38, "spread": "0.16 eV (36%)"}, "top_eV": {"r²SCAN+rVV10": -0.64, "rev-vdW-DF2": -0.59, "optB88-vdW": -0.87, "HSE06-D3(BJ)": -0.64, "ωB97M-V": -0.68, "spread": "0.28 eV (44%)"}, "reaction_energy_with_the_by_product_in_the_gas_eV": {"r²SCAN+rVV10": -0.99, "rev-vdW-DF2": -0.92, "optB88-vdW": -1.02, "HSE06-D3(BJ)": -1.01, "ωB97M-V": -1.0, "spread": "0.10 eV (10%)"}, "desorption_barrier_of_the_by_product_eV": {"r²SCAN+rVV10": 0.51, "rev-vdW-DF2": 0.47, "optB88-vdW": 0.66, "HSE06-D3(BJ)": 0.54, "ωB97M-V": 0.54, "spread": "0.19 eV (37%)"}, "vibrations": "calculated", "log10_prefactor_per_second_at_250_C": 12.1, "notes_on_the_results": {"doubts": ["An approximate top stands in for its transition state, so its rate is rough.", "Its top is a saddle that a separate search of ours found, and wasn't converged again here."]}}, "log10_rate_of_the_fastest_reaction_per_site_per_second": {"r²SCAN+rVV10": [4.4, 3.3, 2.6], "rev-vdW-DF2": [3.8, 2.8, 2.2], "optB88-vdW": [5.2, 5.1, 4.4], "HSE06-D3(BJ)": [4.1, 3.3, 2.6], "ωB97M-V": [4.8, 3.7, 2.9], "spread": [1.4, 2.3, 2.2]}}}, "inhibitor_layers": {"Mo(110)": {"form": "a layer of SiC₅H₁₄N from SiMe₃(NMe₂), held by C–Mo and N–Mo bonds (SiMe₃(NMe₂) → SiC₅H₁₄N* + ½ H₂)", "molecules_in_the_cell": 3, "molecules_per_nm2": 2.0, "height_Å": 5.5, "bonds_to_the_face": {"C–Mo": {"for_each_molecule": 2.3, "mean_Å": 2.36}, "N–Mo": {"for_each_molecule": 1.0, "mean_Å": 2.44}}, "share_of_the_face_hidden_from_above": 0.82, "widest_opening_from_above_Å": 1.9, "widest_opening_with_one_missing_Å": 7.2, "energy_of_adding_the_first_eV": {"r²SCAN+rVV10": -1.64, "rev-vdW-DF2": -1.46, "optB88-vdW": -1.42, "spread": "0.22 eV (13%)"}, "loss_by_heat": {"equation": "C₅H₁₄NSi* → CH₂* + C₄H₁₂NSi*", "doubts": ["Only the scission of one of each molecule's Si–C bonds was searched. Its other bonds may part far sooner.", "Some of these results are doubtful; see the notes after them."], "top_eV": {"r²SCAN+rVV10": 0.28, "rev-vdW-DF2": 0.26, "optB88-vdW": 0.36, "spread": "0.10 eV (36%)"}, "vibrations": "calculated and estimated", "log10_rate_of_crossing_its_top_per_molecule_per_second": {"r²SCAN+rVV10": [9.5, 10.1, 10.5], "rev-vdW-DF2": [9.8, 10.3, 10.7], "optB88-vdW": [8.6, 9.4, 9.9], "spread": [1.2, 0.9, 0.8]}, "notes_on_the_results": {"doubts": ["By r²SCAN+rVV10 at 250 °C its product mostly falls back, so its rate of crossing is an upper limit on its decomposing by this path.", "In C₅H₁₄NSi* → CH₂* + C₄H₁₂NSi* nothing was followed to the gas. Its products lie where the path ended, which may be far above their lowest places. So the molecule may decompose nearly as fast as it crosses that top."]}}, "loss_by_H₂O": {"equation": "C₅H₁₄NSi* + H₂O → SiMe₃(NMe₂) + OH*", "doubts": ["Some of these results are doubtful; see the notes after them."], "top_eV": {"r²SCAN+rVV10": 0.18, "rev-vdW-DF2": 0.24, "optB88-vdW": 0.16, "spread": "0.08 eV (44%)"}, "reaction_energy_with_the_by_product_in_the_gas_eV": {"r²SCAN+rVV10": 0.45, "rev-vdW-DF2": 0.39, "optB88-vdW": 0.39, "spread": "0.06 eV (13%)"}, "the_same_with_the_product_settled_to_a_lower_form_which_the_rates_do_not_use_eV": {"r²SCAN+rVV10": -0.12, "rev-vdW-DF2": -0.11, "optB88-vdW": -0.07, "spread": "0.05 eV (42%)"}, "vibrations": "calculated", "log10_rate_per_molecule_per_second": {"r²SCAN+rVV10": [1.1, 1.3, 1.6], "rev-vdW-DF2": [0.4, 0.8, 1.1], "optB88-vdW": [1.3, 1.5, 1.7], "spread": [0.9, 0.7, 0.6]}, "notes_on_the_results": {"doubts": ["This is of H₂O's binding. The face has rearranged under the bound molecule, in that 1 of its Mo–H and 1 of its Mo–C bonds parted. The binding includes that, and no barrier to it was searched for.", "The layer is crowded, in that its weakest molecule gains 0.4 eV less than a lone one in r²SCAN+rVV10. Any one molecule's loss can relieve that, so a fast loss may only thin the layer."]}}}, "SiO₂": {"form": "a layer of SiC₃H₉ from SiMe₃(NMe₂), held by Si–O bonds, in place of some of the face's H (SiMe₃(NMe₂) + H* → SiC₃H₉* + C₂H₇N)", "molecules_in_the_cell": 4, "molecules_per_nm2": 2.8, "height_Å": 3.1, "bonds_to_the_face": {"Si–O": {"for_each_molecule": 1.0, "mean_Å": 1.67}}, "share_of_the_face_hidden_from_above": 0.79, "widest_opening_from_above_Å": 3.2, "widest_opening_with_one_missing_Å": 5.1, "face's_protons_left_in_the_cell": {"O–H": 2}, "energy_of_adding_the_first_eV": {"r²SCAN+rVV10": -1.06, "rev-vdW-DF2": -0.97, "optB88-vdW": -1.11, "HSE06-D3(BJ)": -1.12, "ωB97M-V": -1.06, "spread": "0.15 eV (14%)"}, "loss_by_heat": {"equation": "C₃H₉OSi* + H* → C₃H₁₀OSi", "doubts": ["Some of these results are doubtful; see the notes after them."], "top_eV": {"r²SCAN+rVV10": 1.49, "rev-vdW-DF2": 1.39, "optB88-vdW": 1.46, "HSE06-D3(BJ)": 1.59, "ωB97M-V": 1.52, "spread": "0.20 eV (13%)"}, "reaction_energy_with_the_by_product_in_the_gas_eV": {"r²SCAN+rVV10": 2.16, "rev-vdW-DF2": 1.95, "optB88-vdW": 2.21, "HSE06-D3(BJ)": 2.31, "ωB97M-V": 2.17, "spread": "0.36 eV (17%)"}, "vibrations": "calculated and estimated", "log10_rate_per_molecule_per_second": {"r²SCAN+rVV10": [-5.6, -1.4, 1.1], "rev-vdW-DF2": [-3.7, -0.4, 1.9], "optB88-vdW": [-6.0, -1.5, 1.2], "HSE06-D3(BJ)": [-7.2, -2.5, 0.2], "ωB97M-V": [-5.7, -1.7, 0.8], "spread": [3.5, 2.1, 1.7]}, "notes_on_the_results": {"doubts": ["Its top has no imaginary vibration among the atoms that were moved, so it's very flat, or needs more of the face to move.", "A path with a saddle 0.28 eV lower was passed over, for its poorer product or its other stages.", "The step C₃H₉OSi* + H* → C₃H₁₀OSi uses up a cell's 2 remaining acidic H, so by itself it can take at most 2 of its 4 molecules, and only thins the layer.", "The layer is crowded, in that its weakest molecule gains 0.4 eV less than a lone one in r²SCAN+rVV10. Any one molecule's loss can relieve that, so a fast loss may only thin the layer."]}}, "loss_by_H₂O": {"equation": "C₃H₉Si* + H₂O → C₃H₁₀OSi + H*", "doubts": ["Some of these results are doubtful; see the notes after them."], "top_eV": {"rev-vdW-DF2": 1.15, "HSE06-D3(BJ)": 1.27, "ωB97M-V": 1.22}, "reaction_energy_with_the_by_product_in_the_gas_eV": {"rev-vdW-DF2": 0.29, "optB88-vdW": 0.51, "HSE06-D3(BJ)": 0.46, "ωB97M-V": 0.45}, "vibrations": "calculated", "log10_rate_per_molecule_per_second": {"rev-vdW-DF2": [-12.5, -9.8], "HSE06-D3(BJ)": [-14.0, -11.0, -9.0], "ωB97M-V": [-13.4, -10.5, -8.6]}, "notes_on_the_results": {"doubts": ["The layer is crowded, in that its weakest molecule gains 0.4 eV less than a lone one in r²SCAN+rVV10. Any one molecule's loss can relieve that, so a fast loss may only thin the layer."]}}}}, "precursor_on_a_full_layer": {"SiO₂": {"note": "These take the layer as given, though r²SCAN+rVV10 doesn't show it to stay at 350 °C.", "cell": "1.45 nm², with 149 atoms in the slab and its layer, 1×1 k-points and a cutoff of 540 eV", "whole_molecule": {"held_by": "no bond or hydrogen bond, going by distances", "shortest_distances_Å": {"its Zn to an inhibitor's H": 2.63}, "height_of_its_Zn_above_the_undisturbed_layer's_highest_heavy_atom_Å": 0.4, "bader_charge_of_the_bound_molecule_e": 0.0, "binding_energy_eV": {"r²SCAN+rVV10": -0.58, "rev-vdW-DF2": -0.45, "optB88-vdW": -0.7, "HSE06-D3(BJ)": -0.59, "ωB97M-V": -0.63, "spread": "0.25 eV (43%)"}, "vibrations": "estimated", "desorption": {"log10_prefactor_per_second_at_250_C": 17.0, "log10_rate_constant_per_second": {"r²SCAN+rVV10": [11.4, 12.5, "at once"], "rev-vdW-DF2": [12.9, "at once", "at once"], "optB88-vdW": [9.9, 11.3, 12.2], "HSE06-D3(BJ)": [11.3, 12.4, "at once"], "ωB97M-V": [10.8, 12.0, 12.8], "spread": [3.0, null, null]}}}, "fastest_reaction_by_r²SCAN+rVV10_at_250_C": {"equation": "O–H* + ZnEt₂ → O–ZnEt* + C₂H₆", "sort": "exchange of its Et with the face's O–H", "lengths_at_its_top_Å": {"O–H, parting": 1.21, "Zn–C, parting": 2.15, "H–C, forming": 1.45, "Zn–O, forming": 2.12}, "barrier_eV": {"r²SCAN+rVV10": 0.99, "rev-vdW-DF2": 1.19, "optB88-vdW": 1.18, "HSE06-D3(BJ)": 1.15, "ωB97M-V": 1.09, "spread": "0.20 eV (20%)"}, "top_eV": {"r²SCAN+rVV10": 0.41, "rev-vdW-DF2": 0.73, "optB88-vdW": 0.48, "HSE06-D3(BJ)": 0.57, "ωB97M-V": 0.46, "spread": "0.32 eV (78%)"}, "reaction_energy_with_the_by_product_in_the_gas_eV": {"r²SCAN+rVV10": -1.26, "rev-vdW-DF2": -0.95, "optB88-vdW": -1.13, "HSE06-D3(BJ)": -1.11, "ωB97M-V": -1.26, "spread": "0.31 eV (25%)"}, "desorption_barrier_of_the_by_product_eV": {"r²SCAN+rVV10": 0.24, "rev-vdW-DF2": 0.22, "optB88-vdW": 0.36, "HSE06-D3(BJ)": 0.25, "ωB97M-V": 0.29, "spread": "0.14 eV (58%)"}, "vibrations": "calculated and estimated", "log10_prefactor_per_second_at_250_C": 11.3}, "log10_rate_of_the_fastest_reaction_per_site_per_second": {"r²SCAN+rVV10": [-6.3, -5.4, -4.8], "rev-vdW-DF2": [-10.1, -8.5, -7.4], "optB88-vdW": [-7.1, -6.0, -5.3], "HSE06-D3(BJ)": [-8.1, -6.9, -6.0], "ωB97M-V": [-6.9, -5.9, -5.2], "spread": [3.8, 3.1, 2.6]}, "other_reactions": [{"equation": "O–[C₃H₉Si]* + ZnEt₂ → O–ZnEt* + [C₃H₉Si]Et, where the inhibitor's group is in square brackets", "r²SCAN+rVV10": {"reaction_energy_with_the_by_product_in_the_gas_eV": 0.06}}]}}, "precursor_on_a_layer_with_one_molecule_missing": {"Mo(110)": {"note": "These take the layer as given, though r²SCAN+rVV10 doesn't show it to stay at 150 or 250 or 350 °C.", "cell": "1.54 nm², with 130 atoms in the slab and its layer, 2×2 k-points and a cutoff of 510 eV", "not_searched": ["No further reaction was searched, since in the learned potential the precursor reacts freely with the face itself."], "whole_molecule": {"held_by": "bonding of its Zn to the face's Mo and bonding of its C to the face's Mo", "shortest_distances_Å": {"its Zn to the face's Mo": 2.57}, "height_of_its_Zn_above_the_undisturbed_layer's_highest_heavy_atom_Å": -2.7, "bader_charge_of_the_bound_molecule_e": -0.51, "binding_energy_eV": {"r²SCAN+rVV10": -2.04, "rev-vdW-DF2": -1.72, "optB88-vdW": -1.8, "spread": "0.32 eV (16%)"}, "vibrations": "estimated", "desorption": {"log10_prefactor_per_second_at_250_C": 17.1, "log10_rate_constant_per_second": {"r²SCAN+rVV10": [-6.4, -1.9, 1.1], "rev-vdW-DF2": [-2.6, 1.2, 3.7], "optB88-vdW": [-3.6, 0.4, 3.1], "spread": [3.8, 3.1, 2.6]}}}, "fastest_reaction_by_r²SCAN+rVV10_at_250_C": {"equation": "ZnEt₂ → its products* (Zn–C parted)", "doubts": ["Some of these results are doubtful; see the notes after them."], "sort": "the reaction of a pose as DFT relaxed it", "vibrations": "estimated", "notes_on_the_results": {"doubts": ["No barrier was found on the path to its product, so its rate is an upper limit.", "That nothing hinders its way from the gas is the learned potential's finding alone."]}}, "log10_rate_of_the_fastest_reaction_per_site_per_second": {"r²SCAN+rVV10": [4.4, 4.3, 4.3], "rev-vdW-DF2": [4.4, 4.3, 4.3], "optB88-vdW": [4.4, 4.3, 4.3], "spread": [0.0, 0.0, 0.0]}}, "SiO₂": {"note": "These take the layer as given, though r²SCAN+rVV10 doesn't show it to stay at 350 °C.", "cell": "1.45 nm², with 137 atoms in the slab and its layer, 1×1 k-points and a cutoff of 540 eV", "whole_molecule": {"held_by": "no bond or hydrogen bond, going by distances", "shortest_distances_Å": {"its Zn to the face's O": 2.57}, "height_of_its_Zn_above_the_undisturbed_layer's_highest_heavy_atom_Å": -0.1, "bader_charge_of_the_bound_molecule_e": 0.0, "binding_energy_eV": {"r²SCAN+rVV10": -0.78, "rev-vdW-DF2": -0.62, "optB88-vdW": -0.9, "HSE06-D3(BJ)": -0.77, "ωB97M-V": -0.84, "spread": "0.28 eV (36%)"}, "vibrations": "estimated", "desorption": {"log10_prefactor_per_second_at_250_C": 17.0, "log10_rate_constant_per_second": {"r²SCAN+rVV10": [9.0, 10.5, 11.5], "rev-vdW-DF2": [10.9, 12.1, 12.9], "optB88-vdW": [7.6, 9.4, 10.6], "HSE06-D3(BJ)": [9.1, 10.6, 11.6], "ωB97M-V": [8.4, 10.0, 11.1], "spread": [3.3, 2.7, 2.3]}}}, "fastest_reaction_by_r²SCAN+rVV10_at_250_C": {"equation": "O–H* + ZnEt₂ → O–ZnEt* + C₂H₆", "sort": "exchange of its Et with the face's O–H", "lengths_at_its_top_Å": {"O–H, parting": 1.23, "Zn–C, parting": 2.12, "H–C, forming": 1.44, "Zn–O, forming": 2.12}, "barrier_eV": {"r²SCAN+rVV10": 0.94, "rev-vdW-DF2": 0.96, "optB88-vdW": 1.0, "HSE06-D3(BJ)": 0.98, "ωB97M-V": 1.11, "spread": "0.17 eV (18%)"}, "top_eV": {"r²SCAN+rVV10": 0.16, "rev-vdW-DF2": 0.33, "optB88-vdW": 0.1, "HSE06-D3(BJ)": 0.2, "ωB97M-V": 0.28, "spread": "0.23 eV (144%)"}, "reaction_energy_with_the_by_product_in_the_gas_eV": {"r²SCAN+rVV10": -1.35, "rev-vdW-DF2": -1.19, "optB88-vdW": -1.37, "HSE06-D3(BJ)": -1.31, "ωB97M-V": -1.34, "spread": "0.18 eV (13%)"}, "desorption_barrier_of_the_by_product_eV": {"r²SCAN+rVV10": 0.34, "rev-vdW-DF2": 0.27, "optB88-vdW": 0.4, "HSE06-D3(BJ)": 0.32, "ωB97M-V": 0.37, "spread": "0.13 eV (38%)"}, "vibrations": "calculated and estimated", "log10_prefactor_per_second_at_250_C": 12.2}, "log10_rate_of_the_fastest_reaction_per_site_per_second": {"r²SCAN+rVV10": [-2.3, -2.1, -1.8], "rev-vdW-DF2": [-4.4, -3.7, -3.2], "optB88-vdW": [-1.7, -1.5, -1.4], "HSE06-D3(BJ)": [-2.9, -2.5, -2.2], "ωB97M-V": [-3.7, -3.2, -2.8], "spread": [2.7, 2.2, 1.8]}, "other_reactions": [{"equation": "O–[C₃H₉Si]* + ZnEt₂ → O–ZnEt* + [C₃H₉Si]Et, where the inhibitor's group is in square brackets", "r²SCAN+rVV10": {"reaction_energy_with_the_by_product_in_the_gas_eV": 0.05}}]}}, "comparison": {"about": "These are calculated steps on ideal slabs, and no forecast of whether or where a film grows, even where the methods agree. A rule that we built on such steps called 22 of 50 published cases of selective deposition rightly (44%), where always saying “no selectivity” gets 25. What follows comes from the same states as the rates above. The precursor's uptake is how often an empty site gains it for at least a second. Where the bound molecule stays that long, every collision is assumed to count, less any that a calculated saddle before that state turns back. Otherwise it's the collisions times the chance of its likeliest reaction that leaves its central atom there. It has a range where a product can fall back or carry that atom off, or where the whole molecule, if it ignored its neighbours, would fill most sites but leaves within a second, as the further step that uses that state up takes a second or no time. Where r²SCAN+rVV10 has a by-product leave within that second, its calculated exit is the further step, and gives no range. By our own criterion the inhibitor stays where a lone molecule takes the layer's form within 100 s at 100 Pa, and then can't return to the gas within a second. A form that loses an H to a metal, or an acidic one to a bare metallic nitride's N or a metal's adsorbed O (whose hop to the metal is assumed), stays instead unless it's over 0.2 eV uphill in free energy, with that H adsorbed or gone as H₂ at 0.1 Pa, and always where we lack the H's energy. The layer is then taken to be complete, unless heat removes one of its molecules, or takes one over the top of a scission on a metal (other than a β hydrogen's), within a second, which may only thin it, and the precursor then has no rate. Nor has it where a form that wouldn't last crosses such a top, or loses one of two fragments other than H, sooner than it returns to the gas. Otherwise, where no form stays the surface is taken to be clean, though a few molecules may still break there, and where only another form does, whose layer wasn't calculated, the precursor has no rate. A layer is full by our own cut-off on what a further molecule gains, and a missing molecule's site is as it was before the inhibitor came. Further bonds, cross-links and reactions of a molecule's leftover ligands are left out, and only a few sorts of loss were searched. A form that has given off a by-product is assumed not to return, though on a hydroxylated oxide it might, by taking a neighbouring OH's proton.", "the_inhibitor's_fate": {"Mo(110)": {"note": "These leave out a possible way of decomposing, which wasn't searched.", "r²SCAN+rVV10": ["thins or decomposes", "thins or decomposes", "thins or decomposes"], "rev-vdW-DF2": ["thins or decomposes", "thins or decomposes", "thins or decomposes"], "optB88-vdW": ["thins or decomposes", "thins or decomposes", "thins or decomposes"]}, "SiO₂": {"r²SCAN+rVV10": ["stays", "stays", "is thinned by heat"], "rev-vdW-DF2": ["stays", "stays", "is thinned by heat"], "optB88-vdW": ["stays", "stays", "is thinned by heat"], "HSE06-D3(BJ)": ["stays", "stays", "is thinned by heat"], "ωB97M-V": ["stays", "stays", "is thinned by heat"]}}, "at_250_C": {"the inhibitor": "By r²SCAN+rVV10, on Mo(110) the inhibitor thins or decomposes, and on SiO₂ it stays. On Mo(110) heat breaks up a better-held molecule of the layer in very roughly 10^-10 s (C₅H₁₄NSi* → CH₂* + C₄H₁₂NSi*, -0.3 eV), though its fragments may rejoin. What that leaves can differ from the calculated gap. On Mo(110) H₂O removes a better-held molecule of the layer in about 10^-1 s (C₅H₁₄NSi* + H₂O → SiMe₃(NMe₂) + OH*, +0.4 eV), which may only thin it, as it's crowded. What that leaves can differ from the calculated gap. On SiO₂ the inhibitor's own barrier is rough, as its top is no saddle. On SiO₂ heat removes a better-held molecule of the layer in very roughly 10^1 s (C₃H₉OSi* + H* → C₃H₁₀OSi, +2.2 eV), but that uses up the acidic H, and so only thins it. What that leaves can differ from the calculated gap. On SiO₂ one more molecule would still lower the free energy, by about 0.5 eV. On SiO₂ our full layer is denser than most measured trimethylsilyl layers on silica, so a real one may block far less."}}, "run_times": {"about": "Measured hours of all the calculations that this pair draws on, most of which other records share. A card is a GPU.", "programs": ["dft", "dft", "PET-MAD-S 1.6.0", "simple-dftd3 1.7"], "r²SCAN+rVV10": {"core_hours": 1588.77}, "rev-vdW-DF2": {"core_hours": 167.66}, "optB88-vdW": {"core_hours": 179.57}, "HSE06-D3(BJ)": {"core_hours": 18.73, "card_hours": 0.13}, "ωB97M-V": {"core_hours": 69.39, "card_hours": 0.23}, "searches, and other runs": {"core_hours": 528.41, "card_hours": 0.19}}}